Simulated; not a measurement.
{"formula": "Ba5Fe3F19", "space_group": "I4/m", "property": "band gap", "method": {"name": "HSE06, without phonons or spin–orbit coupling", "program": "dft", "known_error": "In our tests on 44 magnetic insulators of 3d metals, HSE06 missed the measured gap, mostly an edge of absorption, by 0.7 eV on average, and was usually too wide."}, "notes": ["Excitations within a partly filled d shell can absorb light far below this gap.", "Coordinates of k are in the reciprocal axes of the conventional cell.", "The remaining notes are on the crystal's structure and ground state.", "r²SCAN+U can choose the wrong magnetic order, or give one to a crystal that really has none."], "caution": "The crystal's structure or ground state is in some doubt; see the notes after the results.", "values": {"band_gap_eV": 4.71, "gap_type": "direct", "valence_top_at": "zone-boundary point k = (0.5, 0, 0.5)", "conduction_bottom_at": "zone-boundary point k = (0.5, 0, 0.5)", "least_direct_gap_eV": 4.71, "sizes_of_the_largest_moments_within_atomic_spheres_μB": {"Fe": 4.1}}, "structure": {"cell": {"a": 14.827, "c": 7.717}, "sites": [["Ba", "4d", 0, 0.5, 0.25], ["Ba", "8h", 0.0535, 0.2158, 0], ["Ba", "8h", 0.2554, 0.4241, 0], ["Fe", "4e", 0, 0, 0.2517], ["Fe", "8h", 0.1779, 0.6589, 0], ["F", "2a", 0, 0, 0], ["F", "2b", 0, 0, 0.5], ["F", "8h", 0.0757, 0.3825, 0], ["F", "8h", 0.1152, 0.5442, 0], ["F", "8h", 0.2308, 0.2451, 0], ["F", "16i", 0.0531, 0.8821, 0.2353], ["F", "16i", 0.0905, 0.6977, 0.1743], ["F", "16i", 0.1025, 0.243, 0.3309]], "relaxed_in": "r²SCAN+U (U = 2.5 eV on Fe)", "starting_structure": "a guess, made by putting other elements into another crystal's structure, and relaxing or resizing it with learned potentials"}, "ground_state": {"method": "r²SCAN+U", "program": "dft", "energy_above_hull_meV_per_atom": 0, "band_gap_eV": 3.39, "magnetic_order": "antiferromagnetic", "kind_of_order_is_decided_in_this_method": false}, "notes_on_the_results": {"notes": ["The valence bands are as high at Γ, to within 0.01 eV.", "The remaining notes are on the crystal's structure and ground state.", "The magnetic order is undecided, since the lowest states are too close to rank with confidence."]}, "run_times": {"this_property": ["HSE06 single point with band energies (54 atoms, 3×3×3 k-mesh, bands at 3 k-points, spin-polarised): 4.6 min on 32 vCPUs (AMD EPYC)."]}}